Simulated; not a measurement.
{"material": "Fm-3m VN(100) on Pm-3m ZrRu(100)", "family": "joints between two conductors", "design": {"substrate": "ZrRu", "film": "VN", "fit": 1}, "method": "One abrupt interface between two stoichiometric slabs in vacuum, at 0 K, with the film strained to the substrate. Indices are on the axes of each space group's standard setting. Each crystal was relaxed beforehand in r²SCAN+rVV10 in VASP. The learned potential PET-MAD ranked its faces and endings, and with D3 chose the arrangement, and but for magnetic metals and some other magnets set the film's thinning and inner displacements and each slab's far face, which DFT holds as they are. r²SCAN+rVV10 in our DFT code (PAW, 480 eV, dipole correction) relaxed up to 6 Å on each side of the interface, and the same atoms of each slab alone, for up to three pairs of endings. The values are those of the pair with the highest work of separation less the cost of its two cuts, which is the potential's less what the bare slabs gain in DFT.", "check_against_measurements": {"summary": "The works were compared with published values for 30 pairs. The 6 pairs of solid elements, whose values rest on estimated surface energies, were 0.27 J/m² off (root mean square), but the 24 of a metal on a carbide, nitride or boride, mostly measured as liquid drops and then raised by 28% (the median by which the solid metals' calculated surface energies exceed their liquids' measured surface tensions), were 1.3 J/m² too high on average, and their differences hardly beat predicting none (1.15 against 1.26 J/m²). The work functions of 41 faces, nearly all of elements, were 0.31 eV off, and 0.11 eV too low on average. Works between other compounds, and the distance, are unchecked. About a fifth of the library was added after this comparison: most of its magnets, ordered alloys and semimetals, every crystal of over 24 atoms, and those with Pr, Nd or a noble gas.", "properties": {"work of separation": {"bar": "missed, with an error in a change of 1.18 J/m², against a bar of 0.45 and 1.44 for predicting no change", "least_change_taken_as_resolved": "1.45 J/m²"}, "contact potential": {"bar": "missed, with an error in a change of 0.41 eV, against a bar of 0.30 and 0.82 for predicting no change", "least_change_taken_as_resolved": "0.45 eV"}}}, "warnings": ["VN is taken to have no magnetic order, and so has no spin here, whether or not r²SCAN would give it a moment.", "Nothing tests how far the two crystals would react in time, or whether this interface could be grown. Other faces, endings or oxygen contents can give very different values."], "substrate": {"formula": "ZrRu", "space_group": "Pm-3m", "lattice_lengths_A": [3.254, 3.254, 3.254], "face": "(100)", "cells_in_the_ending": 1, "outer_planes_before_relaxing": "Zr, Ru at 1.6 Å", "on_the_relaxed_bare_face": "each element's outermost atom lies at a depth of 0.0 Å for Zr and 1.5 Å for Ru", "bare_work_function_eV": 4.22}, "film": {"formula": "VN", "space_group": "Fm-3m", "lattice_lengths_A": [4.099, 4.099, 4.099], "face": "(100)", "cells_in_the_ending": 1, "outer_planes_before_relaxing": "VN, VN at 2.0 Å", "on_the_relaxed_bare_face": "each element's outermost atom lies at a depth of 0.0 Å for N and 0.3 Å for V", "note": "The lattice lengths are the unstrained crystal's, and the bare levels the strained film's.", "bare_work_function_eV": 3.72}, "fit": "5 cells of VN(100) on 4 of ZrRu(100), with [031] along [010], in 42.4 Å² and 92 atoms; the film is strained by +0.4% and +0.4% in the plane and +0.0% along its normal", "values": {"work_of_separation_J_per_m2": 3.42, "shortest_distance_across_A": 2.21, "contact_potential_eV": -0.5}, "standard_errors": {}, "definitions": {"work_of_separation_J_per_m2": "The energy to part the interface into two relaxed slabs, with the film still strained.", "shortest_distance_across_A": "The shortest distance between an atom of the substrate and one of the film.", "contact_potential_eV": "The film's work function less the substrate's, on the bare faces that join."}, "search": ["the learned potential PET-MAD, with D3's dispersion, relaxed 32 placings of 2 pairs of endings, and has a work of separation of 3.63 J/m² for this one", "ZrRu ends, before relaxing and in one cell of its face, in Zr, Ru at 1.6 Å", "VN ends, before relaxing and in one cell of its face, in VN, VN at 2.0 Å"], "other_endings": ["in the same DFT with ZrRu ending in Ru, Zr at 1.6 Å, which ranks 0.62 J/m² behind: contact potential −0.37 eV and work of separation 2.88 J/m², with a bare work function of 4.08 eV for ZrRu and N–Ru nearest across (its joined cell's furthest atom, of Ru, moved 0.33 Å)"], "bonding": "shortest distance across 2.21 Å (N–Zr, the film's atom first); contacts within 1.17 times their covalent radii and 0.7 Å of both atoms' shortest: N–Zr 9.4 per nm² at 2.21 Å, V–Zr 9.4 per nm² at 2.91 Å", "structure": {"cell_A": [[6.508, 0.0, 0.0], [0.0, 6.508, 0.0], [0.0, 0.0, 38.4]], "symbols": "Ru Zr Ru Zr Ru Zr Ru Zr Ru Zr Ru Zr Ru Zr Ru Zr Ru Zr Ru Zr Ru Zr Ru Zr Ru Zr Ru Zr Ru Zr Ru Zr V N V N V N V N V N V N V N V N V N V N V N V N V N V N V N V N V N V N V N V N V N V N V N V N V N V N V N V N V N V N", "substrate_atoms": 32, "positions_from_the_learned_potential_A": [[1.63, 1.62, 7.32], [6.51, 6.5, 8.58], [1.63, 1.62, 10.31], [0.0, 0.0, 11.87], [1.63, 1.63, 13.53], [6.49, 0.02, 15.15], [1.62, 1.63, 16.77], [6.2, 0.33, 18.48], [1.63, 4.87, 7.32], [6.51, 3.25, 8.58], [1.63, 4.88, 10.31], [0.0, 3.25, 11.87], [1.62, 4.88, 13.52], [0.01, 3.27, 15.15], [1.62, 4.89, 16.71], [0.33, 3.56, 18.5], [4.88, 1.62, 7.32], [3.25, 6.5, 8.58], [4.88, 1.62, 10.31], [3.25, 0.0, 11.87], [4.88, 1.63, 13.52], [3.23, 6.49, 15.16], [4.88, 1.63, 16.7], [2.9, 6.2, 18.51], [4.88, 4.87, 7.32], [3.25, 3.25, 8.58], [4.88, 4.88, 10.31], [3.25, 3.25, 11.87], [4.88, 4.88, 13.55], [3.27, 3.24, 15.15], [4.87, 4.88, 16.89], [3.55, 2.92, 18.49], [4.11, 3.12, 30.83], [6.06, 2.47, 31.08], [4.76, 5.07, 29.03], [4.11, 3.12, 28.93], [4.11, 3.12, 26.89], [4.76, 5.08, 26.89], [4.87, 4.82, 24.98], [4.18, 2.93, 24.83], [4.11, 2.94, 22.68], [4.83, 4.87, 22.81], [4.88, 4.88, 20.84], [4.19, 2.94, 20.66], [5.41, 0.52, 30.83], [0.86, 6.38, 31.08], [6.06, 2.47, 29.03], [5.41, 0.52, 28.93], [5.41, 0.52, 26.89], [6.06, 2.47, 26.89], [6.11, 2.21, 24.96], [5.54, 0.29, 24.83], [5.56, 0.29, 22.68], [6.13, 2.29, 22.87], [6.24, 2.13, 20.93], [5.53, 0.3, 20.64], [1.5, 1.82, 30.83], [3.46, 1.17, 31.08], [2.16, 3.77, 29.03], [1.51, 1.82, 28.93], [1.5, 1.82, 26.89], [2.15, 3.78, 26.89], [2.27, 3.59, 24.96], [1.6, 1.64, 24.84], [1.61, 1.64, 22.74], [2.22, 3.62, 22.88], [2.18, 3.49, 20.93], [1.61, 1.6, 20.53], [2.8, 5.73, 30.83], [4.76, 5.08, 31.08], [3.46, 1.17, 29.03], [2.81, 5.72, 28.93], [2.8, 5.73, 26.89], [3.45, 1.17, 26.89], [3.66, 0.95, 24.98], [2.93, 5.55, 24.84], [2.91, 5.6, 22.69], [3.59, 0.98, 22.89], [3.49, 1.09, 20.92], [2.92, 5.56, 20.67], [0.2, 4.42, 30.83], [2.16, 3.78, 31.08], [0.85, 6.37, 29.03], [0.2, 4.42, 28.93], [0.2, 4.43, 26.89], [0.85, 6.38, 26.89], [1.01, 6.07, 24.99], [0.29, 4.21, 24.83], [0.26, 4.27, 22.69], [0.97, 6.19, 22.9], [1.03, 6.19, 20.92], [0.3, 4.18, 20.67]], "relaxed_positions_A": [[1.63, 1.62, 7.32], [6.51, 6.5, 8.58], [1.63, 1.62, 10.31], [0.0, 0.0, 11.87], [1.63, 1.63, 13.52], [6.49, 0.02, 15.14], [1.63, 1.63, 16.78], [6.22, 0.34, 18.47], [1.63, 4.87, 7.32], [6.51, 3.25, 8.58], [1.63, 4.88, 10.31], [0.0, 3.25, 11.87], [1.63, 4.88, 13.51], [0.02, 3.27, 15.14], [1.62, 4.88, 16.66], [0.34, 3.54, 18.47], [4.88, 1.62, 7.32], [3.25, 6.5, 8.58], [4.88, 1.62, 10.31], [3.25, 0.0, 11.87], [4.88, 1.63, 13.51], [3.23, 6.49, 15.14], [4.88, 1.63, 16.66], [2.91, 6.22, 18.47], [4.88, 4.87, 7.32], [3.25, 3.25, 8.58], [4.88, 4.88, 10.31], [3.25, 3.25, 11.87], [4.88, 4.88, 13.53], [3.27, 3.23, 15.14], [4.88, 4.88, 16.82], [3.54, 2.91, 18.47], [4.24, 2.92, 30.83], [6.2, 2.27, 31.08], [4.89, 4.87, 29.03], [4.24, 2.92, 28.93], [4.24, 2.92, 26.89], [4.89, 4.87, 26.89], [4.79, 4.89, 24.95], [4.18, 2.99, 24.82], [4.24, 2.9, 22.69], [4.88, 4.88, 22.76], [4.87, 4.87, 20.83], [4.12, 2.98, 20.6], [5.54, 0.32, 30.83], [0.99, 6.18, 31.08], [6.19, 2.27, 29.03], [5.54, 0.31, 28.93], [5.54, 0.32, 26.89], [6.19, 2.27, 26.89], [6.05, 2.17, 24.95], [5.6, 0.24, 24.82], [5.54, 0.34, 22.71], [6.2, 2.29, 22.86], [6.0, 2.22, 20.92], [5.65, 0.26, 20.61], [1.64, 1.62, 30.83], [3.59, 0.97, 31.08], [2.29, 3.57, 29.03], [1.64, 1.62, 28.93], [1.64, 1.62, 26.89], [2.29, 3.57, 26.89], [2.2, 3.71, 24.95], [1.63, 1.63, 24.91], [1.63, 1.62, 22.71], [2.3, 3.56, 22.86], [2.22, 3.76, 20.92], [1.63, 1.62, 20.79], [2.94, 5.52, 30.83], [4.89, 4.87, 31.08], [3.59, 0.96, 29.03], [2.94, 5.52, 28.93], [2.94, 5.52, 26.89], [3.59, 0.97, 26.89], [3.77, 1.07, 24.94], [2.97, 5.61, 24.81], [2.9, 5.53, 22.69], [3.57, 0.95, 22.86], [3.77, 1.03, 20.92], [2.98, 5.64, 20.6], [0.33, 4.22, 30.83], [2.29, 3.57, 31.08], [0.99, 6.17, 29.03], [0.34, 4.22, 28.93], [0.33, 4.22, 26.89], [0.98, 6.18, 26.89], [1.08, 6.01, 24.94], [0.25, 4.17, 24.83], [0.35, 4.22, 22.72], [0.96, 6.19, 22.86], [1.04, 5.99, 20.91], [0.27, 4.11, 20.61]], "largest_force_eV_per_A": 0.043}, "run_times": ["structure search with the learned potential PET-MAD and D3 (92 atoms): 263 s on 16 vCPUs (AMD EPYC).", "r²SCAN+rVV10 relaxation of a slab in our DFT code, 9 runs (32 to 92 atoms): 123 to 1,697 s each on 16 vCPUs (AMD EPYC, Intel Xeon).", "r²SCAN+rVV10 single point of a slab in our DFT code, 5 runs (32 to 92 atoms): 35 to 333 s each on 16 vCPUs (AMD EPYC, Intel Xeon)."]}